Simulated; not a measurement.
{"series": "The ions of MH(PF3)4, in the gas", "what_changes": "the central atom, M", "about": "These values are gathered from the members' own records, and the series may have further members that aren't given here. A pair of members is compared in the methods that have both. The methods disagree on it if two put it in opposite orders, each by more than any stated margin, and it's otherwise too close to tell if one is within that margin. Signs are counted likewise. A percentage is null where the mean size is within the margin. Agreement between methods doesn't show that they're right.", "quantities": [{"quantity": "the vertical ionisation energy, in eV", "methods_and_checks": ["Single points in PySCF, in a triple-zeta basis with diffuse functions (quadruple zeta for CCSD(T)), on ωB97X-D3(BJ) structures, with a shared spin–orbit shift and, unless the value is vertical, zero-point energy. A member may never have been made. The check that follows covers only the members that are marked as within it. On 24 measured vertical ionisation energies of transition metals' compounds (d⁰ and d¹⁰ halides and oxides, metallocenes and two carbonyls), ωB97M-V is off by a mean of 0.22 eV (2.3%), which passes the limit of 5% that was set beforehand, as do its trends."], "members": [{"member": "RuH(PF3)4", "ωB97M-V": 8.12, "PBE0-D3(BJ)": 8.12, "r²SCAN-D4": 8.02, "B2GP-PLYP-D3(BJ)": 8.25}, {"member": "RhH(PF3)4", "ωB97M-V": 9.49, "PBE0-D3(BJ)": 9.38, "r²SCAN-D4": 9.22, "B2GP-PLYP-D3(BJ)": 9.74}, {"member": "IrH(PF3)4", "ωB97M-V": 9.45, "PBE0-D3(BJ)": 9.36, "r²SCAN-D4": 9.18, "B2GP-PLYP-D3(BJ)": 9.61}], "agreement": {"margin": 0.05, "all methods": {"on_each_member's_sign": {"agree": 3, "disagree": 0}, "on_each_pair's_order": {"agree": 2, "disagree": 0, "too_close_to_tell": 1}}, "PBE0-D3(BJ) against ωB97M-V": {"on_each_member's_sign": {"agree": 3, "disagree": 0}, "on_each_pair's_order": {"agree": 2, "disagree": 0, "too_close_to_tell": 1}, "mean_difference": -0.0667, "mean_absolute_difference_as_percent_of_the_mean_size": 0.7, "mean_absolute_difference_in_changes_between_members_as_percent_of_their_mean_size": 8.0}, "r²SCAN-D4 against ωB97M-V": {"on_each_member's_sign": {"agree": 3, "disagree": 0}, "on_each_pair's_order": {"agree": 2, "disagree": 0, "too_close_to_tell": 1}, "mean_difference": -0.213, "mean_absolute_difference_as_percent_of_the_mean_size": 2.4, "mean_absolute_difference_in_changes_between_members_as_percent_of_their_mean_size": 12.4}, "B2GP-PLYP-D3(BJ) against ωB97M-V": {"on_each_member's_sign": {"agree": 3, "disagree": 0}, "on_each_pair's_order": {"agree": 2, "disagree": 0, "too_close_to_tell": 1}, "mean_difference": 0.18, "mean_absolute_difference_as_percent_of_the_mean_size": 2.0, "mean_absolute_difference_in_changes_between_members_as_percent_of_their_mean_size": 8.8}}}, {"quantity": "the adiabatic ionisation energy, in eV", "methods_and_checks": ["Single points in PySCF, in a triple-zeta basis with diffuse functions (quadruple zeta for CCSD(T)), on ωB97X-D3(BJ) structures, with a shared spin–orbit shift and, unless the value is vertical, zero-point energy. A member may never have been made. Each ion has the lowest form that any start reached. Other isomers weren't searched for, and may lie lower. The check that follows covers only the members that are marked as within it. On 23 measured adiabatic ionisation energies of transition metals' compounds (small oxides, carbonyls, Cp compounds and three monofluorides), ωB97M-V is off by a mean of 0.22 eV (2.9%), which passes the limit of 5% that was set beforehand, as do its trends."], "members": [{"member": "RuH(PF3)4", "ωB97M-V": 7.23, "PBE0-D3(BJ)": 7.3, "r²SCAN-D4": 7.3, "B2GP-PLYP-D3(BJ)": 7.36}, {"member": "RhH(PF3)4", "ωB97M-V": 8.29, "PBE0-D3(BJ)": 8.2, "r²SCAN-D4": 8.15, "B2GP-PLYP-D3(BJ)": 8.51}, {"member": "IrH(PF3)4", "ωB97M-V": 8.26, "PBE0-D3(BJ)": 8.19, "r²SCAN-D4": 8.11, "B2GP-PLYP-D3(BJ)": 8.36}], "agreement": {"margin": 0.05, "all methods": {"on_each_member's_sign": {"agree": 3, "disagree": 0}, "on_each_pair's_order": {"agree": 2, "disagree": 0, "too_close_to_tell": 1}}, "PBE0-D3(BJ) against ωB97M-V": {"on_each_member's_sign": {"agree": 3, "disagree": 0}, "on_each_pair's_order": {"agree": 2, "disagree": 0, "too_close_to_tell": 1}, "mean_difference": -0.03, "mean_absolute_difference_as_percent_of_the_mean_size": 1.0, "mean_absolute_difference_in_changes_between_members_as_percent_of_their_mean_size": 15.1}, "r²SCAN-D4 against ωB97M-V": {"on_each_member's_sign": {"agree": 3, "disagree": 0}, "on_each_pair's_order": {"agree": 2, "disagree": 0, "too_close_to_tell": 1}, "mean_difference": -0.0733, "mean_absolute_difference_as_percent_of_the_mean_size": 1.5, "mean_absolute_difference_in_changes_between_members_as_percent_of_their_mean_size": 20.8}, "B2GP-PLYP-D3(BJ) against ωB97M-V": {"on_each_member's_sign": {"agree": 3, "disagree": 0}, "on_each_pair's_order": {"agree": 2, "disagree": 0, "too_close_to_tell": 1}, "mean_difference": 0.15, "mean_absolute_difference_as_percent_of_the_mean_size": 1.9, "mean_absolute_difference_in_changes_between_members_as_percent_of_their_mean_size": 11.3}}}, {"quantity": "the adiabatic electron affinity, in eV", "methods_and_checks": ["Single points in PySCF, in a triple-zeta basis with diffuse functions (quadruple zeta for CCSD(T)), on ωB97X-D3(BJ) structures, with a shared spin–orbit shift and, unless the value is vertical, zero-point energy. A member may never have been made. Each ion has the lowest form that any start reached. Other isomers weren't searched for, and may lie lower. The check that follows covers only the members that are marked as within it. On 36 measured adiabatic electron affinities of transition metals' compounds (mostly oxides and carbonyls, with only two halides), ωB97M-V is off by a mean of 0.20 eV (9.8%), which passes the limit of 12% that was set beforehand, as do its trends."], "members": [{"member": "RuH(PF3)4", "ωB97M-V": 3.43, "PBE0-D3(BJ)": 3.37, "r²SCAN-D4": 3.35, "B2GP-PLYP-D3(BJ)": 3.65}, {"member": "RhH(PF3)4", "ωB97M-V": 1.01, "PBE0-D3(BJ)": 1.08, "r²SCAN-D4": 1.2, "B2GP-PLYP-D3(BJ)": 1.02}, {"member": "IrH(PF3)4", "ωB97M-V": 0.79, "PBE0-D3(BJ)": 0.91, "r²SCAN-D4": 1.03, "B2GP-PLYP-D3(BJ)": 0.81}], "agreement": {"margin": 0.05, "all methods": {"on_each_member's_sign": {"agree": 3, "disagree": 0}, "on_each_pair's_order": {"agree": 3, "disagree": 0}}, "PBE0-D3(BJ) against ωB97M-V": {"on_each_member's_sign": {"agree": 3, "disagree": 0}, "on_each_pair's_order": {"agree": 3, "disagree": 0}, "mean_difference": 0.0433, "mean_absolute_difference_as_percent_of_the_mean_size": 4.8, "mean_absolute_difference_in_changes_between_members_as_percent_of_their_mean_size": 6.8}, "r²SCAN-D4 against ωB97M-V": {"on_each_member's_sign": {"agree": 3, "disagree": 0}, "on_each_pair's_order": {"agree": 3, "disagree": 0}, "mean_difference": 0.117, "mean_absolute_difference_as_percent_of_the_mean_size": 9.8, "mean_absolute_difference_in_changes_between_members_as_percent_of_their_mean_size": 12.1}, "B2GP-PLYP-D3(BJ) against ωB97M-V": {"on_each_member's_sign": {"agree": 3, "disagree": 0}, "on_each_pair's_order": {"agree": 3, "disagree": 0}, "mean_difference": 0.0833, "mean_absolute_difference_as_percent_of_the_mean_size": 4.8, "mean_absolute_difference_in_changes_between_members_as_percent_of_their_mean_size": 8.0}}}, {"quantity": "the peak of the total cross section for ionisation by electrons, in Å²", "methods_and_checks": ["The binary-encounter-Bethe (BEB) model, on PySCF's Hartree–Fock orbitals with its threshold moved to DFT's ionisation energy, or on G₀W₀'s levels from ωB97X-D3(BJ). Both have core potentials beyond Ne. On 1 measured peak cross section of a transition metal's compound, BEB on Hartree–Fock's levels is off by 0.30 Å² (2.0%), but that is too few to judge."], "members": [{"member": "RuH(PF3)4", "BEB on Hartree–Fock's levels": 23.6, "BEB on G₀W₀'s levels": 29.1}, {"member": "RhH(PF3)4", "BEB on Hartree–Fock's levels": 24.0, "BEB on G₀W₀'s levels": 29.2}, {"member": "IrH(PF3)4", "BEB on Hartree–Fock's levels": 24.2, "BEB on G₀W₀'s levels": 29.4}], "agreement": {"BEB on G₀W₀'s levels against BEB on Hartree–Fock's levels": {"on_each_member's_sign": {"agree": 3, "disagree": 0}, "on_each_pair's_order": {"agree": 3, "disagree": 0}, "mean_difference": 5.3, "mean_absolute_difference_as_percent_of_the_mean_size": 22.1, "mean_absolute_difference_in_changes_between_members_as_percent_of_their_mean_size": 50.0}}}, {"quantity": "the mean static electronic polarisability, in Å³", "methods_and_checks": ["ωB97M-V without its VV10 term, in PySCF, with all electrons in x2c-TZVPPall and diffuse functions. The polarisability is the electronic part alone, from the dipole in small static fields. The check that follows covers only the members that are marked as within it. On 16 measured polarisabilities (of hydrides, halides, three metallocenes and OsO4), ωB97M-V is off by a mean of 0.31 Å³ (3.6%), which passes the limit of 6% that was set beforehand, as do its trends."], "members": [{"member": "RuH(PF3)4", "ωB97M-V": 19.5}, {"member": "RhH(PF3)4", "ωB97M-V": 19.3}, {"member": "IrH(PF3)4", "ωB97M-V": 19.4}]}]}